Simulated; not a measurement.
{"material": "amorphous SiO₂/largely crystalline HfO₂ with an oxide layer of 50% Ca and 50% Pb", "family": "dipole layers between amorphous silica and largely crystalline hafnia", "design": {"dopant": "Ca", "codopant": "Pb", "share": 50}, "added_cations_1e14_per_cm2": {"Ca": 3.63, "Pb": 3.63}, "method": "Learned potentials made this structure. NEP89 quenched the two films, and PET-MAD relaxed them, and then, with every mass set to 25 u, melted the middle of the stack at 5000 K, held it at 3200 K for 4.5 ps, cooled it to 1400 K in 9 ps and then to 100 K, and relaxed it. r²SCAN at 500 eV (PAW, Γ point, dipole correction) then relaxed it for up to 12 steps, towards 0.12 eV/Å. Atoms tagged 0 stayed where the potentials put them, and those tagged 2 moved as one body. The undoped stacks' and crystalline oxides' values were calculated beforehand in the DFT code, with the same PAW files. A threshold shift is the vacuum step of a blank, which is the same stack with a layer of HfO₂, less this stack's.", "check_against_measurements": "This method missed its check: for six elements, differences between mean shifts were 0.32 V off, where 0.25 was allowed and predicting no change gives 0.44. That supports a large change's direction, and not its size. The other quantities are unchecked. No measured shift was compared for Ca. No measured shift was compared for Pb.", "limits": "There is no silicon channel, gate metal or fixed charge, and the layer was put at the interface by hand. The potentials have no explicit long-range electrostatics. PET-MAD's energies favour large dipoles more than r²SCAN's do, so it probably exaggerates differences between layers. The slab's free faces can set its gap. The melt's height is fixed by an assumed volume for each oxide, which the added thickness mostly repeats.", "note": "This is one small glass. Its step scatters from glass to glass by 0.6 to 1.2 V, depending on the layer, so only the mean of many is a prediction. A state's shares are as the DFT code divides it among the atoms, and another division would give other shares.", "zero_of_the_shifts": "The blank only adds HfO₂ to HfO₂, which should shift nothing, yet its vacuum step lies 0.26 ± 0.05 V from that of the stack with no layer, for an unknown cause. So the zero of these shifts is unsure by about that much, and those from the blank were mostly more negative than the measured ones.", "threshold_shift_of_all_cells_V": {"mean": -0.841, "standard_error": 0.073, "cells": 128, "mean_from_the_stack_with_no_layer": -0.576}, "r2SCAN": {"vacuum_step_hafnia_less_silica_eV": -0.539, "slab_gap_eV": 3.669, "highest_filled_state_shares": {"O": 0.93, "Si": 0.03, "Hf": 0.0, "Ca": 0.04, "Pb": 0.0}, "lowest_empty_state_shares": {"O": 0.43, "Si": 0.03, "Hf": 0.03, "Ca": 0.13, "Pb": 0.38}, "threshold_shift_V": -0.551, "largest_force_left_eV_per_angstrom": 0.539, "dopants": {"Ca": {"effective_coordination_number": 4.25, "oxygen_bond_angstrom": 2.315, "share_of_its_oxygens_on_Si": 0.61, "share_of_its_oxygens_on_Hf": 0.5}, "Pb": {"effective_coordination_number": 3.19, "oxygen_bond_angstrom": 2.351, "share_of_its_oxygens_on_Si": 0.7, "share_of_its_oxygens_on_Hf": 0.4}}, "Si_O_Si_bridges": 41, "oxygens_on_one_Si": 14, "O_O_bonds": 0}, "structure_from_the_learned_potentials": {"cell_angstrom": [10.5, 10.5, 29.0], "elements": "O O O Si O O Si Si O O O O O O Si O O Si Si O O O Si O O Si Si Si Si O O O Si Si O O O O O O O O O Si O Si O O O O O O Si Si Si O Si O Si O Si O O Si O Si Si O O O O O O O Hf Hf O O O Hf O O O Hf O Hf Hf O O O O Hf O Hf O O Hf O Hf O Hf O O Hf O Hf O O O O O O Hf O O O O Hf Hf Hf O O O O O Hf O Hf O O O Hf Hf Hf O O Hf O Hf O O O O O O Ca Pb Ca O O Pb O Pb Ca O O O O Pb Ca", "tags": "0101010001001100011110011111000000101000011100110011001110000000111100112121111221111222211111112111122221221222211122112221111212112112212211211111111111111111", "positions_angstrom": [[1.491, 1.993, 8.72], [1.042, 8.09, 12.199], [9.067, 2.102, 5.214], [4.124, 5.527, 16.471], [9.126, 8.83, 7.372], [1.762, 10.112, 10.471], [10.117, 4.784, 8.095], [3.852, 3.66, 6.383], [1.049, 8.034, 7.438], [4.861, 8.488, 10.203], [8.272, 7.332, 5.371], [5.706, 0.946, 7.941], [7.122, 2.003, 9.886], [0.273, 10.25, 8.416], [5.2, 6.271, 6.997], [8.322, 10.027, 5.176], [3.523, 3.583, 7.943], [0.854, 0.751, 9.499], [8.051, 7.368, 14.216], [7.73, 5.802, 13.948], [3.59, 2.171, 10.277], [2.605, 4.09, 5.47], [10.39, 8.672, 8.374], [2.002, 4.179, 10.273], [5.619, 5.954, 12.372], [9.248, 4.765, 11.176], [7.204, 0.87, 11.104], [6.766, 4.91, 12.923], [1.323, 4.971, 5.845], [8.034, 4.657, 5.568], [4.728, 7.453, 5.992], [4.507, 6.543, 8.445], [7.152, 0.854, 8.692], [3.943, 8.838, 6.287], [2.475, 7.613, 9.968], [4.949, 4.838, 6.293], [9.682, 4.767, 9.633], [9.481, 3.463, 7.392], [6.614, 1.457, 5.495], [8.233, 0.871, 7.473], [0.058, 4.29, 5.106], [7.374, 10.186, 9.851], [9.756, 7.419, 14.075], [3.852, 7.848, 9.129], [1.112, 4.947, 7.473], [1.286, 8.006, 5.826], [9.905, 3.487, 11.908], [1.388, 5.734, 13.393], [4.82, 10.1, 5.861], [6.773, 6.34, 7.258], [7.659, 4.727, 11.503], [10.412, 8.145, 9.883], [9.26, 3.594, 5.774], [5.319, 1.043, 6.35], [2.686, 3.097, 9.323], [10.258, 3.657, 18.958], [0.285, 6.77, 12.918], [9.29, 6.03, 7.456], [9.034, 8.709, 5.747], [0.013, 8.662, 5.098], [8.076, 6.075, 6.375], [2.578, 8.879, 5.437], [1.52, 6.485, 5.348], [8.101, 0.973, 5.85], [0.363, 8.971, 17.844], [1.322, 8.502, 10.663], [9.854, 1.849, 11.937], [10.18, 1.268, 10.463], [3.565, 8.89, 7.866], [4.25, 2.17, 5.954], [2.944, 1.999, 14.125], [5.893, 0.42, 11.895], [7.053, 5.442, 23.196], [5.422, 3.673, 19.861], [4.341, 5.68, 23.296], [4.708, 9.348, 19.482], [3.704, 3.372, 17.957], [7.986, 8.706, 18.594], [1.136, 10.184, 19.987], [4.457, 1.777, 23.335], [8.365, 0.328, 23.338], [2.608, 0.123, 16.243], [8.051, 4.01, 20.265], [9.623, 9.346, 19.488], [2.993, 8.935, 18.342], [7.122, 7.37, 22.51], [1.559, 3.636, 21.727], [5.419, 7.392, 23.729], [0.139, 3.56, 23.315], [4.179, 9.233, 14.308], [9.779, 6.156, 11.806], [8.773, 2.301, 19.188], [0.474, 1.572, 13.004], [1.597, 0.27, 18.126], [8.447, 1.319, 20.929], [1.918, 7.695, 16.321], [9.715, 9.15, 23.131], [2.679, 6.758, 20.223], [1.669, 7.399, 18.541], [8.262, 6.071, 18.047], [5.216, 2.031, 18.628], [8.181, 8.128, 23.902], [8.468, 6.252, 21.365], [9.331, 5.179, 22.89], [5.848, 2.026, 21.902], [1.668, 4.029, 18.217], [2.871, 2.186, 22.254], [5.051, 5.467, 21.481], [3.575, 0.764, 18.86], [2.487, 5.092, 22.733], [3.136, 0.069, 23.495], [8.64, 9.083, 21.421], [6.543, 3.948, 21.748], [0.536, 5.761, 17.933], [5.384, 7.195, 19.272], [7.216, 2.44, 17.995], [10.414, 6.839, 23.376], [4.33, 9.006, 22.965], [4.351, 5.371, 19.478], [3.589, 8.76, 16.262], [4.788, 3.727, 23.81], [5.649, 0.087, 23.456], [8.176, 3.367, 22.794], [2.476, 4.174, 20.001], [5.15, 1.782, 16.506], [9.385, 5.538, 19.576], [3.089, 5.813, 17.772], [9.542, 1.871, 22.672], [5.558, 5.384, 17.268], [0.363, 0.422, 23.283], [0.009, 7.438, 19.877], [6.785, 7.424, 17.695], [6.985, 0.187, 21.83], [3.298, 2.268, 16.061], [9.868, 0.726, 18.528], [3.034, 7.42, 23.191], [1.844, 0.29, 21.762], [6.006, 0.372, 19.764], [1.451, 6.897, 21.984], [5.956, 8.841, 21.562], [0.511, 1.951, 21.215], [0.221, 5.189, 21.308], [0.993, 8.866, 22.098], [3.553, 9.591, 21.153], [5.348, 8.939, 17.332], [10.06, 7.318, 16.431], [6.804, 7.489, 10.984], [6.554, 3.564, 16.012], [7.79, 7.712, 15.775], [7.287, 8.365, 13.188], [6.126, 10.306, 14.139], [3.634, 4.3, 15.546], [3.704, 6.956, 13.33], [4.301, 0.24, 10.226], [6.389, 3.634, 13.765], [4.346, 6.842, 15.539], [1.515, 2.238, 17.25], [8.362, 1.215, 12.183], [1.905, 0.068, 13.905], [1.992, 3.547, 12.448]]}, "structure_after_r2SCAN": {"cell_angstrom": [10.5, 10.5, 29.0], "elements": "O O O Si O O Si Si O O O O O O Si O O Si Si O O O Si O O Si Si Si Si O O O Si Si O O O O O O O O O Si O Si O O O O O O Si Si Si O Si O Si O Si O O Si O Si Si O O O O O O O Hf Hf O O O Hf O O O Hf O Hf Hf O O O O Hf O Hf O O Hf O Hf O Hf O O Hf O Hf O O O O O O Hf O O O O Hf Hf Hf O O O O O Hf O Hf O O O Hf Hf Hf O O Hf O Hf O O O O O O Ca Pb Ca O O Pb O Pb Ca O O O O Pb Ca", "tags": "0101010001001100011110011111000000101000011100110011001110000000111100112121111221111222211111112111122221221222211122112221111212112112212211211111111111111111", "positions_angstrom": [[1.491, 1.993, 8.72], [1.217, 8.211, 12.156], [9.067, 2.102, 5.214], [4.642, 5.977, 16.179], [9.126, 8.83, 7.372], [1.962, 10.03, 10.302], [10.117, 4.784, 8.095], [3.852, 3.66, 6.383], [1.049, 8.034, 7.438], [4.935, 8.575, 10.164], [8.272, 7.332, 5.371], [5.706, 0.946, 7.941], [7.197, 2.095, 9.791], [0.169, 10.277, 8.553], [5.2, 6.271, 6.997], [8.322, 10.027, 5.176], [3.523, 3.583, 7.943], [0.973, 0.726, 9.557], [8.292, 7.512, 13.964], [7.816, 5.943, 13.928], [3.499, 2.21, 10.339], [2.605, 4.09, 5.47], [10.39, 8.672, 8.374], [2.026, 4.309, 10.095], [5.809, 6.069, 12.192], [9.526, 4.744, 11.212], [7.313, 1.058, 11.075], [6.93, 5.043, 12.802], [1.323, 4.971, 5.845], [8.034, 4.657, 5.568], [4.728, 7.453, 5.992], [4.507, 6.543, 8.445], [7.152, 0.854, 8.692], [3.943, 8.838, 6.287], [2.577, 7.523, 9.967], [4.949, 4.838, 6.293], [9.783, 4.696, 9.64], [9.481, 3.463, 7.392], [6.614, 1.457, 5.495], [8.233, 0.871, 7.473], [0.058, 4.29, 5.106], [7.432, 10.269, 9.908], [9.988, 7.421, 13.953], [3.92, 7.884, 9.124], [1.112, 4.947, 7.473], [1.286, 8.006, 5.826], [10.188, 3.496, 12.015], [1.769, 5.918, 13.348], [4.82, 10.1, 5.861], [6.773, 6.34, 7.258], [7.937, 4.821, 11.499], [10.505, 8.097, 9.865], [9.26, 3.594, 5.774], [5.319, 1.043, 6.35], [2.664, 3.111, 9.282], [10.765, 4.175, 18.538], [0.587, 6.844, 12.859], [9.29, 6.03, 7.456], [9.034, 8.709, 5.747], [0.013, 8.662, 5.098], [8.076, 6.075, 6.375], [2.578, 8.879, 5.437], [1.52, 6.485, 5.348], [8.101, 0.973, 5.85], [0.864, 9.502, 17.441], [1.441, 8.471, 10.589], [10.048, 1.865, 12.178], [10.632, 1.221, 10.815], [3.565, 8.89, 7.866], [4.25, 2.17, 5.954], [3.162, 2.549, 13.791], [6.038, 0.71, 11.951], [7.576, 5.972, 22.799], [5.912, 4.17, 19.48], [4.864, 6.209, 22.899], [5.183, 9.889, 19.097], [4.194, 3.886, 17.527], [8.526, 9.208, 18.154], [1.628, 10.724, 19.588], [4.98, 2.307, 22.938], [8.888, 0.858, 22.941], [3.054, 0.614, 15.816], [8.568, 4.529, 19.858], [10.128, 9.884, 19.109], [3.473, 9.453, 17.957], [7.645, 7.9, 22.112], [2.082, 4.165, 21.33], [5.942, 7.922, 23.332], [0.662, 4.09, 22.918], [4.656, 9.639, 13.995], [10.162, 6.117, 11.755], [9.298, 2.818, 18.8], [0.262, 1.434, 13.494], [2.047, 0.798, 17.714], [8.983, 1.824, 20.52], [2.41, 8.185, 15.891], [10.238, 9.68, 22.734], [3.153, 7.291, 19.834], [2.154, 7.918, 18.147], [8.756, 6.611, 17.664], [5.711, 2.53, 18.237], [8.704, 8.658, 23.505], [8.991, 6.782, 20.968], [9.854, 5.709, 22.493], [6.371, 2.556, 21.505], [2.159, 4.563, 17.802], [3.394, 2.716, 21.857], [5.574, 5.996, 21.084], [4.062, 1.285, 18.457], [3.01, 5.622, 22.336], [3.658, 0.599, 23.098], [9.163, 9.613, 21.024], [7.066, 4.478, 21.351], [1.006, 6.295, 17.559], [5.834, 7.734, 18.9], [7.728, 2.916, 17.63], [10.937, 7.369, 22.978], [4.853, 9.536, 22.568], [4.838, 5.862, 19.12], [4.065, 9.252, 15.919], [5.311, 4.257, 23.413], [6.172, 0.617, 23.059], [8.699, 3.896, 22.397], [2.981, 4.691, 19.586], [5.632, 2.253, 16.128], [9.895, 6.054, 19.185], [3.566, 6.315, 17.416], [10.065, 2.401, 22.275], [6.047, 5.811, 17.015], [0.886, 0.952, 22.886], [0.488, 7.984, 19.465], [7.214, 7.94, 17.364], [7.508, 0.716, 21.433], [3.788, 2.794, 15.674], [10.389, 1.259, 18.103], [3.557, 7.95, 22.794], [2.367, 0.82, 21.365], [6.498, 0.902, 19.379], [1.974, 7.427, 21.587], [6.478, 9.371, 21.165], [1.022, 2.495, 20.807], [0.736, 5.713, 20.896], [1.516, 9.396, 21.701], [4.054, 10.125, 20.764], [5.858, 9.515, 16.971], [10.35, 7.872, 16.206], [6.995, 7.542, 10.74], [7.16, 4.048, 15.727], [8.047, 8.141, 15.426], [7.653, 8.415, 12.794], [6.644, 10.59, 14.13], [4.113, 4.848, 15.155], [4.004, 7.263, 13.245], [4.303, 0.272, 10.645], [6.573, 3.734, 13.597], [4.937, 7.333, 15.329], [2.022, 2.763, 16.85], [8.495, 1.39, 12.108], [2.297, 0.547, 13.581], [2.495, 3.995, 12.208]]}, "run_times": ["melt and quench of 2 cells with the learned potential PET-MAD, 64 runs (160 atoms): 2,418 to 5,605 s each on 4 vCPUs (AMD EPYC, Intel Xeon).", "r²SCAN relaxation, 128 runs (160 atoms): 101 to 1,026 s each on 16 vCPUs (AMD EPYC, Intel Xeon).", "HSE06 single point, 4 runs (160 atoms): 413 to 654 s each on 16 vCPUs (AMD EPYC)."]}